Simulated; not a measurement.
{"material": "amorphous Ga₇₈Al₁₅In₇ oxide", "family": "amorphous oxide semiconductors", "design": {"base": "Ga", "second": "In", "second_percent": 7, "third": "Al", "third_percent": 15, "fourth": null, "fourth_percent": 0}, "nominal_atomic_percent": {"Al": 6.0, "Ga": 31.2, "In": 2.8, "O": 60.0}, "method": "One cell of this glass, which learned potentials quenched from the melt and DFT then relaxed. One cell's values scatter about the glass's. Springs kept the hot anions from pairing. So fast a quench leaves more disorder than a real glass has, and the composition may really crystallise or unmix. VASP then calculated the cells in r²SCAN+rVV10 at one k-point, without spin. A cell counts as relaxed if no force is over 0.15 eV/Å. A learned potential proposes how the ions follow a strain or a field, and directions in which it slides are pinned. That can leave one cell's modulus a fifth too high. The moduli are Voigt's averages, an upper bound. Neighbours are counted within 1.32 times the cation's usual distance to its three nearest anions, and their means are over the cations. The mean bond length averages each kind of bond's median. The formation energy is from the elements' crystals and molecules, whose runs had their own cutoff and k-meshes, with no correction. The electrons' responses are plain r²SCAN's. The spectrum is of independent electrons on a finer mesh, with the empty bands raised by HSE06's shift. Tauc's line is fitted where α is 30,000 to 200,000 per cm, and no gap is given where it ends well below the cells' lowest transitions. The index is at 633 nm, from ε∞ in a finite field, with that spectrum's dispersion.", "check_against_measurements": {"summary": "Against measurements on dense films and bulk glasses of oxides and oxynitrides, this method's mean error, and its root-mean-square error in a change, were: density 1% low and 5% (45 cases); Young's modulus 18% low and 21% (29 cases); index 1% high and 3% (34 cases); dielectric constant κ 3% low and 37% (76 cases); Tauc gap 13% low and 23% (31 cases, and 1 with no value). Over amorphous materials of all sorts, they were 1% high and 2% for 50 bond lengths, and 1% high and 13% for 53 coordination numbers. No formation energy or thermal conductivity was compared.", "properties": {"density": {"bar": "met", "least_change_taken_as_resolved": "12%"}, "Young's modulus": {"bar": "missed, with an error in a change of 21% (23% among films), against a bar of 11% and 64% for predicting no change", "least_change_taken_as_resolved": "26%"}, "refractive index": {"bar": "missed, with an error in a change of 4.1% among films, against a bar of 3.5% and 19% for predicting no change", "least_change_taken_as_resolved": "7%"}, "dielectric constant κ": {"bar": "missed, with an error in a change of 37% (45% among films), against a bar of 15% and 90% for predicting no change", "least_change_taken_as_resolved": "57%"}, "mean bond length": {"bar": "missed, with an error in a change of 2.7% among films, against a bar of 2% and 22% for predicting no change", "least_change_taken_as_resolved": "4%"}, "mean coordination number": {"bar": "missed, with an error in a change of 13% (15% among films), against a bar of 10% and 69% for predicting no change", "least_change_taken_as_resolved": "17%"}}}, "atoms_in_the_cell": {"Al": 6, "Ga": 31, "In": 3, "O": 60}, "density_g_per_cm3": 5.024, "youngs_modulus_gpa": 124.15, "mean_coordination": 4.65, "mean_bond_length_angstrom": 1.901, "formation_energy_ev_per_atom": -2.152, "bulk_modulus_gpa": 113.552, "shear_modulus_gpa": 47.106, "failures": [], "structure_from_the_learned_potential": {"cubic_cell_side_angstrom": 10.649, "positions_angstrom": {"Al": [[7.864, 9.761, 0.99], [10.606, 10.61, 3.754], [4.935, 7.032, 6.697], [8.247, 1.61, 2.629], [8.085, 2.736, 10.462], [5.385, 5.586, 3.399]], "Ga": [[2.623, 10.265, 5.266], [5.283, 4.114, 6.272], [1.115, 2.698, 9.808], [7.938, 2.625, 5.663], [6.29, 7.642, 9.644], [0.98, 9.664, 7.621], [3.537, 2.942, 3.973], [5.789, 4.552, 0.201], [6.866, 10.542, 8.904], [5.941, 0.708, 4.84], [5.429, 1.344, 1.77], [2.162, 8.44, 2.632], [4.563, 2.025, 9.915], [0.198, 6.202, 7.686], [8.061, 7.734, 7.375], [9.953, 8.291, 9.843], [3.144, 4.445, 1.208], [9.895, 0.749, 9.779], [3.894, 1.092, 7.477], [4.979, 8.377, 4.002], [8.117, 8.821, 4.186], [4.205, 7.463, 0.841], [0.66, 7.546, 4.918], [8.859, 0.231, 6.622], [2.567, 10.571, 10.529], [8.584, 4.612, 2.54], [3.061, 7.888, 8.6], [8.775, 5.666, 10.202], [1.267, 5.96, 10.444], [3.183, 4.35, 8.215], [9.926, 7.589, 2.182]], "In": [[0.992, 2.125, 6.385], [1.141, 4.77, 4.147], [8.365, 5.771, 5.18]], "O": [[7.969, 9.586, 7.737], [2.803, 6.244, 0.865], [8.312, 3.051, 1.606], [1.581, 4.12, 0.222], [10.405, 5.525, 9.385], [6.061, 2.556, 0.35], [10.571, 8.107, 8.123], [0.318, 7.522, 0.548], [4.887, 7.218, 2.561], [6.3, 7.303, 7.825], [2.163, 0.446, 6.969], [1.333, 0.755, 4.497], [1.2, 9.007, 5.86], [4.76, 4.249, 4.511], [7.133, 4.168, 6.177], [2.943, 1.51, 9.18], [4.729, 1.577, 3.459], [0.868, 6.004, 5.966], [9.687, 4.394, 4.037], [1.639, 6.797, 3.476], [7.112, 1.068, 6.374], [9.728, 0.844, 2.602], [7.096, 0.502, 1.802], [2.419, 3.754, 2.755], [9.852, 2.648, 9.918], [7.968, 1.146, 9.66], [6.321, 9.652, 4.116], [10.289, 0.281, 7.956], [7.165, 5.392, 3.432], [6.691, 9.346, 10.371], [9.203, 5.879, 1.384], [4.004, 0.923, 0.728], [7.517, 4.364, 9.984], [1.495, 3.469, 8.08], [2.127, 6.223, 8.703], [9.392, 9.818, 0.029], [4.151, 3.984, 9.922], [8.317, 8.633, 2.282], [7.303, 2.005, 4.037], [8.31, 7.352, 9.577], [9.034, 6.158, 7.119], [9.29, 10.078, 4.952], [9.647, 7.254, 4.042], [4.41, 5.431, 7.258], [4.911, 4.531, 1.896], [4.347, 0.402, 5.782], [2.983, 9.012, 1.126], [0.465, 9.09, 2.941], [3.707, 8.215, 6.951], [0.971, 0.933, 10.589], [5.282, 0.716, 8.688], [4.437, 8.081, 9.762], [2.026, 9.335, 9.15], [7.606, 7.732, 5.552], [5.195, 6.805, 4.968], [3.315, 9.15, 3.953], [5.906, 6.386, 0.258], [9.587, 2.019, 6.136], [2.224, 3.342, 5.273], [4.283, 2.931, 7.281]]}}, "structure_relaxed_by_dft": {"cubic_cell_side_angstrom": 10.624, "positions_angstrom": {"Al": [[7.842, 9.733, 0.989], [10.598, 10.59, 3.741], [4.937, 7.029, 6.678], [8.244, 1.613, 2.619], [8.071, 2.735, 10.415], [5.37, 5.565, 3.393]], "Ga": [[2.629, 10.231, 5.261], [5.249, 4.117, 6.259], [1.138, 2.668, 9.775], [7.918, 2.642, 5.657], [6.287, 7.628, 9.616], [0.969, 9.637, 7.601], [3.519, 2.907, 3.97], [5.783, 4.541, 0.205], [6.831, 10.52, 8.876], [5.933, 0.718, 4.825], [5.428, 1.348, 1.758], [2.164, 8.388, 2.608], [4.528, 2.041, 9.891], [0.215, 6.154, 7.658], [8.074, 7.703, 7.38], [9.946, 8.272, 9.818], [3.136, 4.424, 1.216], [9.869, 0.75, 9.762], [3.866, 1.1, 7.462], [4.977, 8.354, 3.999], [8.102, 8.801, 4.175], [4.216, 7.443, 0.829], [0.666, 7.52, 4.894], [8.832, 0.238, 6.607], [2.547, 10.534, 10.542], [8.563, 4.595, 2.533], [3.054, 7.883, 8.561], [8.756, 5.648, 10.17], [1.268, 5.942, 10.429], [3.153, 4.371, 8.201], [9.905, 7.565, 2.174]], "In": [[0.984, 2.125, 6.382], [1.136, 4.732, 4.144], [8.333, 5.759, 5.171]], "O": [[7.942, 9.564, 7.718], [2.804, 6.234, 0.874], [8.296, 3.041, 1.583], [1.579, 4.102, 0.221], [10.387, 5.512, 9.367], [6.054, 2.549, 0.337], [10.526, 8.077, 8.08], [0.342, 7.512, 0.554], [4.877, 7.193, 2.558], [6.295, 7.273, 7.802], [2.15, 0.442, 6.966], [1.344, 0.762, 4.491], [1.2, 8.979, 5.842], [4.739, 4.23, 4.493], [7.103, 4.183, 6.172], [2.883, 1.549, 9.171], [4.725, 1.564, 3.45], [0.891, 5.973, 5.939], [9.654, 4.354, 4.04], [1.628, 6.752, 3.444], [7.081, 1.08, 6.372], [9.729, 0.855, 2.589], [7.098, 0.506, 1.793], [2.394, 3.718, 2.75], [9.834, 2.657, 9.88], [7.94, 1.15, 9.623], [6.317, 9.636, 4.102], [10.262, 0.287, 7.938], [7.148, 5.384, 3.421], [6.661, 9.331, 10.358], [9.189, 5.867, 1.377], [3.979, 0.934, 0.737], [7.495, 4.354, 9.931], [1.463, 3.497, 8.042], [2.125, 6.211, 8.674], [9.359, 9.789, 0.031], [4.134, 3.999, 9.908], [8.291, 8.603, 2.272], [7.296, 2.011, 4.022], [8.29, 7.34, 9.546], [9.025, 6.106, 7.103], [9.28, 10.062, 4.936], [9.619, 7.223, 4.036], [4.375, 5.445, 7.236], [4.905, 4.509, 1.901], [4.335, 0.42, 5.764], [2.992, 9.002, 1.117], [0.469, 9.06, 2.944], [3.719, 8.236, 6.914], [0.952, 0.911, 10.603], [5.227, 0.7, 8.687], [4.432, 8.068, 9.721], [1.999, 9.306, 9.144], [7.597, 7.721, 5.555], [5.199, 6.769, 4.957], [3.305, 9.112, 3.939], [5.901, 6.377, 0.267], [9.563, 2.026, 6.13], [2.233, 3.33, 5.285], [4.274, 2.936, 7.296]]}}, "run_times": ["melt and quench on the learned potential PET-MAD-S 1.6 (with VASP's single points, to correct its pressure), 6 runs (100 atoms): 1,665 to 3,563 s each on 16 vCPUs (AMD EPYC, Intel Xeon).", "r²SCAN+rVV10 relaxation in VASP, 6 runs (100 atoms): 539 to 3,284 s each on 16 vCPUs (AMD EPYC, Intel Xeon).", "r²SCAN response to a field in VASP, 4 runs (100 atoms): 1,036 to 2,867 s each on 16 vCPUs (AMD EPYC, Intel Xeon).", "r²SCAN+rVV10 force constants in VASP, 4 runs (100 atoms): 1,039 to 1,679 s each on 16 vCPUs (Intel Xeon).", "r²SCAN+rVV10 elastic constants in VASP, 6 runs (100 atoms): 1,708 to 2,750 s each on 16 vCPUs (AMD EPYC, Intel Xeon).", "HSE06 levels in VASP, 4 runs (100 atoms): 248 to 501 s each on 16 vCPUs (AMD EPYC).", "r²SCAN optical spectrum in VASP, 4 runs (100 atoms): 1,037 to 1,735 s each on 16 vCPUs (AMD EPYC, Intel Xeon)."]}